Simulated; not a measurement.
{"formula": "C2H2BrN3Zn", "space_group": "P2_1/c", "property": "Bader charges", "method": {"name": "r²SCAN+rVV10, with Bader's analysis of the density", "program": "our DFT code", "known_error": "In our tests on over 100 crystals, our DFT code's and VASP's mean charges of an element differed by 0.01 e in the median, and by about 0.3 e at most, in perchlorates, where our DFT code's match a calculation with all the electrons."}, "notes": ["Sites are numbered by element in the order of the structure's list, and are given only where an element's atoms differ by 0.05 e or more.", "A Bader charge is not an oxidation state: in a salt it's usually smaller, and in an alloy it also counts how the atoms share the space.", "Our own script averages the atoms' charges, and gives any maximum of the density on a bond between two like atoms of a non-metal or metalloid to those atoms.", "The remaining notes are on the crystal's structure and ground state.", "The gap in r²SCAN+rVV10 is typically 20 to 30% too narrow, by our tests."], "structure": {"cell": {"a": 6.256, "b": 9.613, "c": 9.727, "beta": 115.69}, "sites": [["Zn", "4e", 0.2287, 0.0739, 0.1806], ["C", "4e", 0.0402, 0.6793, 0.7732], ["C", "4e", 0.2364, 0.2506, 0.4336], ["N", "4e", 0.0419, 0.5974, 0.6647], ["N", "4e", 0.1309, 0.2239, 0.2834], ["N", "4e", 0.137, 0.1428, 0.9691], ["H", "4e", 0.1589, 0.6667, 0.8928], ["H", "4e", 0.3814, 0.1912, 0.5164], ["Br", "4e", 0.3588, 0.5495, 0.181]], "relaxed_in": "r²SCAN+rVV10", "starting_structure": "a measured one from the Crystallography Open Database"}, "values": {"mean_charges_e": {"Zn": 1.2, "C": 1.1, "N": -1.03, "H": 0.16, "Br": -0.64}, "charges_of_unlike_sites_e": {"N1": -0.86, "N2": -1.35, "N3": -0.87}, "mean_basin_volumes_Å3": {"Zn": 12.4, "C": 8.8, "N": 13.6, "H": 6.1, "Br": 43.1}}, "ground_state": {"method": "r²SCAN+rVV10", "program": "our DFT code", "energy_above_hull_meV_per_atom": 115, "magnetic_order": "none"}, "notes_on_the_results": {"notes": ["The basins leave out 4% of the cell, where the density is under 0.001 electrons per bohr³."]}, "run_times": {"this_property": ["Our DFT code, r²SCAN+rVV10 single point with Bader charges (36 atoms, 72 k-points): 31 s on 16 vCPUs (AMD EPYC)."]}}